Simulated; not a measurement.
{"formula": "CaInGaO4", "space_group": "Cmcm", "property": "orbital make-up of the electronic states", "method": {"name": "r²SCAN, with Löwdin's projections of the states", "program": "our DFT code", "known_error": "In our tests on 61 crystals, our DFT code and VASP agreed within 0.05 eV on a centre and 1 point on a share nine times in ten, but another choice of orbitals often changes a share by 10 to 60% of itself, and typically moves a centre by 0.1 eV, or by 0.3 for an early metal's d and 0.7 for a metal's p."}, "notes": ["Our DFT code projects the states on free atoms' orbitals, made orthogonal by Löwdin's method, and our own script averages over energy, so counts and shares are approximate.", "A shell's centre is the mean energy of the middle 80% of its filled states, over all its element's atoms, and its marks are the means around their 10% and 90% points. Its count includes its share of the bonds, so a formally empty shell has one too.", "What a shell has below the lowest energy that is counted, as in the 2s bands of N, O and F, is left out, so its count can be short.", "Energies are from the valence-band top, and states are counted down to −12 eV, or −17 for In 5s and Ga 4s. A shell may have gaps between its marks, so its centre is a mean and needn't be a level. Weight in a distant band can pull a mark far out, and the centre too.", "The shares of the highest filled and the lowest empty state are means over any states that are degenerate with them. Those within 0.3 eV can differ, since a flatter band nearby can outweigh that state.", "The empty d shell of Ca is projected on for the shares, and not for the counts.", "The d shell of Ca is wide enough to take in part of the neighbours' states, so its weight in the filled states can be too high.", "These states are calculated without spin–orbit coupling, which would split In 5p.", "The remaining notes are on the crystal's structure and ground state.", "The gap of an oxide of Zn, Cd, In or tetravalent Sn in r²SCAN is often half the real one."], "caution": "Some of these results are doubtful; see the notes after them.", "values": {"filled_shells": {"In 5s": {"electrons_per_atom": 0.6, "centre_eV": -4.42, "lower_mark_eV": -5.5, "upper_mark_eV": -3.1}, "In 5p": {"electrons_per_atom": 0.7, "centre_eV": -2.61, "lower_mark_eV": -4.0, "upper_mark_eV": -1.5}, "Ga 4s": {"electrons_per_atom": 0.5, "centre_eV": -4.98, "lower_mark_eV": -5.8, "upper_mark_eV": -4.1}, "Ga 4p": {"electrons_per_atom": 0.8, "centre_eV": -2.95, "lower_mark_eV": -4.2, "upper_mark_eV": -1.9}, "O 2p": {"electrons_per_atom": 5.0, "centre_eV": -1.85, "lower_mark_eV": -4.2, "upper_mark_eV": -0.6}}, "shares_within_0.3_eV_of_the_valence_band_top_percent": {"O 2p": 97, "Ca 3d": 1, "the rest": 2}, "shares_within_0.3_eV_of_the_conduction_band_bottom_percent": {"In 5s": 28, "O 2p": 14, "Ga 4s": 9, "In 5p": 3, "Ga 4p": 2, "Ca 3d": 1, "the rest": 43}, "shares_of_the_highest_filled_state_percent": {"O 2p": 99, "the rest": 1}, "shares_of_the_lowest_empty_state_percent": {"In 5s": 29, "O 2p": 10, "Ga 4s": 10, "In 5p": 2, "Ga 4p": 2, "Ca 3d": 1, "the rest": 47}}, "structure": {"cell": {"a": 6.112, "b": 9.582, "c": 6.583}, "sites": [["Ca", "4a", 0, 0, 0], ["In", "4c", 0, 0.3445, 0.25], ["Ga", "4c", 0, 0.6466, 0.25], ["O", "8f", 0, 0.2428, 0.5227], ["O", "8g", 0.2262, 0.513, 0.25]], "relaxed_in": "r²SCAN", "starting_structure": "a calculated one from the Alexandria database"}, "ground_state": {"method": "r²SCAN", "program": "our DFT code", "energy_above_hull_meV_per_atom": 95, "magnetic_order": "none"}, "notes_on_the_results": {"notes": ["The rest of the states lies in shells that aren't named, such as most elements' outer s, or in no orbital, as between the atoms. At the conduction-band bottom it is so large that the named shells are a poor description. Most metals' empty p shells aren't projected on, so their neighbours' counts and shares take in part of that weight."]}, "run_times": {"this_property": ["Our DFT code, r²SCAN single point with density of states, 2 runs (14 atoms, 100 k-points, 1,089-point k-mesh for the density of states): 16 to 17 s each on 16 vCPUs (AMD EPYC).", "Of these, the runs added for the analysis of the shells (methods run: r²SCAN) used 4.5 vCPU-minutes.", "Of these, the runs added for the analysis of the band edges (methods run: r²SCAN) used 4.3 vCPU-minutes.", "A calculation may also rest on runs that weren't added for it."]}}